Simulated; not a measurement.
{"formula": "Sc2RhB6", "space_group": "Pbam", "property": "plasma frequency and Fermi velocity", "method": {"name": "r²SCAN", "program": "The DFT code and BoltzTraP2 26.3.1", "known_error": "In our tests on 28 metals, its plasma frequencies missed the measured ones by 13% in the median and were mostly too high, most of all in the magnets Fe and FeSn, at 1.7 and 2.6 times the measured."}, "notes": ["BoltzTraP2 interpolated the bands from 750 irreducible k-points. The sums over the Fermi surface are at 300 K, without spin–orbit coupling. The plasma frequency is Drude's, unscreened. All electrons are taken to have one mean free path λ, which isn't calculated. Correlations that make electrons heavier are left out."], "structure": {"cell": {"a": 8.9, "b": 11.182, "c": 3.452}, "sites": [["Sc", "4g", 0.0558, 0.1261, 0], ["Sc", "4g", 0.1814, 0.4144, 0], ["Rh", "4g", 0.1406, 0.6803, 0], ["B", "4h", 0.0201, 0.287, 0.5], ["B", "4h", 0.0541, 0.5637, 0.5], ["B", "4h", 0.1034, 0.972, 0.5], ["B", "4h", 0.1314, 0.8187, 0.5], ["B", "4h", 0.204, 0.2377, 0.5], ["B", "4h", 0.2478, 0.0782, 0.5]], "relaxed_in": "r²SCAN", "starting_structure": "a calculated one from the Materials Project"}, "values": {"plasma_frequency_eV": 2.41, "rms_fermi_velocity_1e5_m_per_s": 2.56, "resistivity_times_mean_free_path_1e-16_ohm_m2": 24.2, "lowest_plasma_frequency_eV": 2.33, "highest_plasma_frequency_eV": 2.54, "resistivity_times_mean_free_path_along_best_axis_1e-16_ohm_m2": 22.6, "resistivity_times_mean_free_path_along_worst_axis_1e-16_ohm_m2": 27.1}, "ground_state": {"method": "r²SCAN", "program": "dft", "energy_above_hull_meV_per_atom": 0, "magnetic_order": "none"}, "notes_on_the_results": {"notes": ["The plasma frequency is 2.54 eV along a, 2.36 along c and 2.33 along b, with a root mean square of 2.41. On their own k-mesh, these sums have 0.33 states per eV and atom at the Fermi level.", "The resistivity times λ is 22.6 × 10⁻¹⁶ Ω m² along a, 23.2 along c and 27.1 along b, with a harmonic mean of 24.2."]}, "run_times": {"this_property": ["r²SCAN single point with band energies, 7 runs (36 atoms, 144 k-points): from 20 s (bands at 50 k-points) to 70 s (bands at 750 k-points) on 16 vCPUs (AMD EPYC), summing to 5.2 min.", "BoltzTraP2, band interpolation and Boltzmann transport, 4 runs (36 atoms, 8 bands): from 2 s (126 irreducible k-points) to 5 s (750 irreducible k-points) on 4 vCPUs (AMD EPYC), summing to 15 s.", "Together these used 84 vCPU-minutes."]}}